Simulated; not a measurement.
{"formula": "Sr2Bi2O7", "space_group": "Imma", "property": "lattice thermal conductivity", "of": {"temperature_K": 600}, "method": {"name": "the phonons' Boltzmann equation with three-phonon, four-phonon and isotope scattering, and wave-like tunnelling between branches, on forces from r²SCAN", "program": "The DFT code, phono3py 4.13 and FourPhonon 1.3, with our own scripts for the force constants", "known_error": "In our tests near 300 K, some in PBEsol, crystals that were too anharmonic for this method or had imaginary modes came out at 0.3 to 4 times the measured value."}, "notes": ["The crystal is taken as perfectly ordered, and any mixing of its elements on one kind of site, as in a solid solution, would usually lower the conductivity, and greatly if their masses differ widely.", "An element's sites are numbered in the order in which the structure lists them.", "Wavevectors q are in the reciprocal axes of the conventional cell. After ≡ comes the shortest equivalent one.", "The vibrations are calculated without spin–orbit coupling, which can shift them with such heavy atoms."], "caution": "Some of these results are doubtful; see the notes after them.", "structure": {"cell": {"a": 7.814, "b": 10.811, "c": 7.892}, "sites": [["Sr", "4a", 0, 0, 0], ["Sr", "4c", 0.25, 0.25, 0.25], ["Bi", "4b", 0, 0, 0.5], ["Bi", "4d", 0.25, 0.25, 0.75], ["O", "4e", 0, 0.25, 0.8526], ["O", "8h", 0, 0.0949, 0.2747], ["O", "16j", 0.2115, 0.1185, 0.5599]], "relaxed_in": "r²SCAN", "starting_structure": "a guess, made by putting other elements into another crystal's structure, and relaxing or resizing it with learned potentials"}, "values": {"conductivity_W_per_m_K": null}, "ground_state": {"method": "r²SCAN", "program": "dft", "energy_above_hull_meV_per_atom": 0, "magnetic_order": "none"}, "notes_on_the_results": {"notes": ["The conductivity isn't settled, since at 600 K the calculated widths of its phonons are on average 12.5% of their frequencies, and we trust this perturbation theory only up to 8%. Without four-phonon scattering, whose calculated rates are unsure once they are so high, the mean width would be 7.5%. The fitted force constants give no imaginary phonon.", "The solution itself came to 1.22 W/(m K), as a mean over directions. That and the figures below may be far off, and count as no values. In our tests, crystals that were too anharmonic mostly came out at 0.4 to 0.9 times their measured conductivities, but CuI at 4 times. The force constants were fitted to the forces in 64 randomly displaced supercells, with Born charges found by perturbation theory with r²SCAN.", "By direction, the solution came to 1.23 W/(m K) along a, 1.44 along b and 1.00 along c.", "The heat capacity is 2.59 MJ/(m³ K). In displacements as large as classical thermal motion's, the cubic forces are 23% of the harmonic ones. The strongest bonds set that figure, which says little of a loosely held atom. Over all the modes, most of which carry little heat, the phonons' widths are on average 12.5% of their frequencies, and would be 7.5% without four-phonon scattering. Four-phonon collisions make 30% of the scattering of those that carry the heat.", "Half of the heat is carried by phonons below 44 cm⁻¹, and nine tenths below 328, in a spectrum that reaches 684 and whose widest gap runs from 437 to 489. Half is carried by free paths of over 11 nm, in modes that hold 0.31% of the heat capacity. Half is carried by phonons that are faster than 2.6 km/s, and half by those that live longer than 3.5 ps. These medians follow whichever modes still carry the heat, so more scattering can raise them.", "By frequency, in steps of 100 cm⁻¹ from zero, the shares of the heat are 73, 11, 4, 3, 1 and 5%, with 1% above 600. By branch, counted from the lowest at each wavevector, the first 6 carry 23, 26, 14, 1, 1 and 2%, and the other 60 together 32%.", "These are the 8 modes with the largest shares of the heat on this mesh of 250 wavevectors, each with its number of equivalent wavevectors, its frequency, speed and lifetime, and their joint share: branch 2 at q = (0, 1/5, 0), ×2, 20 cm⁻¹, 3.3 km/s, 30 ps, 6.4%; branch 3 at q = (0, 1/5, 0), ×2, 32 cm⁻¹, 5.0 km/s, 12 ps, 6.0%; branch 1 at q = (1/5, 0, 0), ×2, 23 cm⁻¹, 2.6 km/s, 24 ps, 5.3%; branch 1 at q = (0, 0, 1/5), ×2, 23 cm⁻¹, 2.6 km/s, 22 ps, 4.8%; branch 3 at q = (1/5, 0, 0), ×2, 47 cm⁻¹, 5.3 km/s, 3.7 ps, 3.3%; branch 1 at q = (0, 1/5, 0), ×2, 20 cm⁻¹, 3.1 km/s, 16 ps, 3.1%; branch 1 at q = (1/5, 1/5, 0), ×4, 29 cm⁻¹, 2.6 km/s, 9.3 ps, 3.1%; branch 1 at q = (0, 1/5, 1/5), ×4, 29 cm⁻¹, 2.5 km/s, 8.0 ps, 2.6%. The modes nearest Γ also stand for the longer waves that the mesh misses, so their shares, and those of the lowest frequencies, depend on the mesh. The four-phonon rates are sampled at random, so the lifetime and share of a mode that is scattered mostly that way can be far off.", "It would be 42% higher without four-phonon scattering, the same with one isotope of each element, and the same by relaxation times. Tunnelling between modes gives 46% of it, or 0.57 W/(m K), which is left out of the shares of the heat above. Our own correction for the longest sound waves, which phono3py's mesh samples poorly, gives 9% of the conductivity. In grains of 100 nm, whose walls scatter every phonon, it is 1.11 W/(m K), or 91% as much. Of the heat in those grains, tunnelling aside, half is carried below 55 cm⁻¹ and nine tenths below 381, and the lowest three branches carry 56%. With the bulk crystal's tunnelling, the conductivity within such a grain is 1.12 W/(m K) along a, 1.27 along b and 0.93 along c. Tunnelling isn't calculated again for the mean values without four-phonon scattering, with one isotope of each element and in grains, but is held at 0.57 W/(m K).", "By the fitted force constants, the lowest optical mode at Γ is 57 cm⁻¹, with 75% of its kinetic energy on Sr (73% on Sr1) and 16% on O (10% on O1); and the lowest mode of the waves that double the cell, at the zone-boundary point q = (0, 0, 1) ≡ (0, 1, 0), is 41 cm⁻¹, with 53% of its kinetic energy on Sr (53% on Sr1), 34% on O (16% on O1 and 16% on O3) and 12% on Bi (12% on Bi1).", "At 600 K its phonons are strongly damped. Heat then also shifts their frequencies, which is left out, and can change the value by a third or more.", "A separate calculation of its harmonic spectrum, by frozen waves, found no imaginary mode at its own wavevectors.", "The remaining notes are on the crystal's structure and ground state.", "At its size, the gap in r²SCAN is typically 20 to 40% too narrow, by our tests, and can be under half the real one."]}, "run_times": {"this_property": ["Drawing of randomly displaced supercells: 1 s on 4 vCPUs (AMD EPYC).", "r²SCAN single point, 68 runs: from 11 s (66 atoms, 6 k-points) to 64 s (110 atoms, 12 k-points) on 16 vCPUs (AMD EPYC), summing to 30 min.", "r²SCAN DFPT permittivity and Born charges with their ground state (22 atoms, 4×4×4 k-mesh, further k-points of its own for the field's response): 75 s on 16 vCPUs (AMD EPYC).", "phono3py and FourPhonon, phonon Boltzmann transport with three-phonon scattering and randomly sampled four-phonon processes, after a fit of force constants to given forces (22 atoms, 250 three-phonon q-points): 5.6 min on 16 vCPUs (AMD EPYC).", "Together these used 9.9 vCPU-hours."]}}